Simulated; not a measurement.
{"material": "amorphous Ge₂₃In₅Te₇₂", "nominal_atomic_percent": {"Ge": 23.0, "In": 5.0, "Te": 72.0}, "how_its_cells_were_made": "A learned potential (a NEP) cooled 6 melts of about 100 atoms (starting temperature 1200 K) at 0.7 K/ps, under 0.3 GPa, and another, PET-MAD, annealed them. VASP, in r²SCAN+rVV10 without spin, then relaxed each glass's atoms and volume at 0 K. The melts were cooled under a load, which was chosen to bring six trial glasses near their measured densities. So fast a quench leaves more disorder than a real glass has, and the composition may really crystallise or unmix.", "cell": "Number 2 of 6. One cell's values scatter about the glass's.", "atoms_in_the_cell": {"Ge": 23, "In": 6, "Te": 73}, "structure": {"method": "A learned potential's quench, last relaxed in r²SCAN+rVV10 by our DFT code.", "cubic_cell_side_angstrom": 15.275, "positions_angstrom": {"Ge": [[0.8, 1.13, 12.84], [11.68, 14.66, 4.12], [8.02, 5.18, 11.95], [15.27, 6.57, 7.12], [12.16, 13.93, 11.48], [6.83, 3.25, 4.74], [6.02, 13.5, 14.67], [10.24, 7.41, 10.01], [8.3, 9.41, 2.94], [10.49, 8.27, 3.39], [12.56, 7.2, 0.24], [12.64, 0.6, 0.15], [11.63, 12.42, 6.83], [4.07, 0.97, 3.54], [9.3, 5.73, 6.13], [9.32, 14.29, 14.39], [12.91, 3.8, 9.09], [13.76, 12.3, 14.8], [6.86, 2.27, 14.07], [5.55, 12.23, 8.61], [8.51, 9.35, 7.17], [5.37, 0.46, 7.02], [0.54, 0.8, 3.44]], "In": [[15.05, 8.06, 3.22], [14.18, 0.1, 8.02], [2.92, 9.46, 7.31], [4.39, 0.5, 11.47], [13.2, 4.04, 13.73], [1.79, 4.54, 3.78]], "Te": [[8.87, 1.61, 5.0], [3.86, 13.07, 10.67], [11.45, 15.03, 7.42], [15.04, 6.76, 0.73], [12.26, 3.02, 0.89], [12.03, 9.79, 0.29], [12.6, 9.84, 2.98], [10.37, 3.2, 8.74], [13.32, 1.44, 4.12], [2.73, 6.19, 12.6], [10.8, 3.62, 5.47], [5.58, 3.06, 7.06], [4.36, 2.94, 14.36], [9.31, 11.81, 5.9], [0.36, 13.72, 6.27], [8.83, 11.99, 2.6], [7.8, 0.64, 0.6], [2.65, 14.26, 2.5], [2.2, 5.45, 7.98], [13.48, 12.64, 4.89], [4.57, 7.17, 10.93], [0.5, 11.71, 12.99], [0.35, 8.95, 13.19], [3.62, 6.66, 3.61], [4.09, 11.86, 6.47], [8.25, 7.75, 11.82], [0.81, 3.68, 14.03], [8.28, 11.86, 15.07], [11.92, 11.75, 12.76], [7.08, 1.48, 11.48], [10.09, 3.67, 11.49], [2.25, 2.07, 5.26], [10.91, 7.8, 5.89], [8.04, 4.53, 14.49], [10.06, 10.16, 9.61], [5.98, 4.15, 10.77], [3.08, 9.58, 10.19], [7.12, 14.32, 8.34], [2.54, 11.97, 14.93], [11.26, 0.58, 13.16], [6.61, 9.32, 4.84], [14.56, 14.2, 10.57], [10.8, 6.15, 1.92], [4.76, 11.53, 12.95], [5.4, 3.01, 2.57], [13.24, 6.39, 8.82], [8.0, 13.8, 12.1], [3.03, 14.91, 8.03], [1.16, 2.81, 1.69], [12.58, 10.86, 8.67], [10.07, 14.3, 9.94], [0.16, 9.14, 6.85], [1.04, 4.42, 11.23], [3.75, 6.49, 0.75], [7.61, 8.34, 0.64], [14.52, 5.67, 4.73], [2.63, 1.87, 9.75], [14.77, 2.83, 7.6], [3.35, 0.36, 14.11], [7.31, 5.8, 4.46], [4.92, 8.95, 0.6], [1.99, 9.75, 3.16], [11.47, 13.94, 1.45], [0.46, 8.76, 10.44], [0.53, 11.82, 1.97], [8.23, 6.43, 8.4], [12.07, 6.5, 13.1], [6.59, 10.06, 9.42], [13.46, 2.49, 11.37], [15.03, 14.98, 15.0], [4.99, 12.71, 1.82], [4.15, 7.0, 6.76], [6.0, 14.84, 4.69]]}}, "density": {"method": "The volume that VASP's r²SCAN+rVV10 gave after the learned potential's quench.", "known_error": "It was about 4% under the measured density in 32 chalcogenide glasses and films.", "g_per_cm3": 5.44}, "thermal_conductivity": {"method": "Calculated by the harmonic theory of Allen and Feldman, in r²SCAN+rVV10 without spin, by our plane-wave PAW DFT code. That relaxed the cell's atoms again at its volume, to 0.003 eV/Å, and found its force constants by perturbation theory, at 300 eV and Γ. They were interpolated to 4×4×4 wavevectors. The long-ranged forces of the Born charges are left out in this cell, where the filled and empty levels at that k-point, which may be a defect's, lie within 0.5 eV, and the levels there are smeared by 0.05 eV. A mode's diffusivity sums its couplings to the others by the heat flux, and we gave that sum's delta function a Gaussian's standard deviation of 0.26 meV, which is four spacings of the lower half of the modes. The modes have Bose–Einstein statistics, and the structure is frozen at every temperature. Anharmonicity, the long free paths of sound waves, any electrons' heat and a film's interfaces are left out.", "known_error": "It usually reads low, and it failed its check on changes. For about 35 chalcogenide glasses and films at room temperature, it gave a median of about 0.75 of the measured value, and 0.6 to 1.15 for eight in ten. Most bulk selenides read about 0.7, as did Ge₂Sb₂Te₅, the best-measured film, while one laboratory's films and two Te-rich glasses mostly read high. It followed the changes among bulk Ge–Ga–Se glasses, but among like tellurides it did worse than assuming none. Other temperatures are unchecked, and many such glasses soften or crystallise below 600 K.", "at_300_k_w_per_m_k": 0.133, "along_x_y_and_z_at_300_k_w_per_m_k": [0.123, 0.135, 0.142], "by_temperature_w_per_m_k": {"100 K": 0.126, "150 K": 0.13, "200 K": 0.132, "250 K": 0.133, "300 K": 0.133, "400 K": 0.134, "500 K": 0.134, "600 K": 0.134}}, "run_times": ["r²SCAN+rVV10 relaxation, perturbation theory and Allen–Feldman sums in our DFT code (102 atoms): 3,196 s on 16 vCPUs (AMD EPYC)."]}